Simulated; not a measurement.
{"formula": "PbHgPaBr6", "space_group": "P-31c", "property": "refractive index and optical absorption", "method": {"name": "r²SCAN+rVV10 by independent particles, moved to HSE06's gap, without excitons, local fields, phonons or spin–orbit coupling", "program": "dft", "known_error": "We have no test on magnets, and in our tests on 54 other crystals with direct gaps over 1.2 eV, it missed the refractive index measured below the gap by 3% on average."}, "notes": ["Spin–orbit coupling, which is left out, splits a partly filled f shell, and may change the gap and this spectrum markedly.", "The onsets share the error of HSE06's gap. We have no test on such magnets, and in our tests on four magnetic dioxides of actinides HSE06 missed the measured gap by 0.3 eV on average.", "The remaining notes are on the crystal's structure and ground state.", "Few compounds of Pa have been made, so a missing competing phase is likelier than usual.", "A partly filled 5f shell has several states in r²SCAN, and a calculation can end in one that is up to 0.1 eV per atom above the lowest, with another gap and another ranking of the magnetic orders.", "r²SCAN puts the filled 5f levels of protactinium too high and the empty ones too low, so the real gap may be much wider than r²SCAN's, as it was by 1.5 to 2 eV in our tests of three dioxides.", "The ground state's two gaps alone don't show whether spin–orbit coupling has inverted the bands.", "With spin–orbit coupling a gap in r²SCAN+rVV10 is usually too narrow, unless the bands are inverted, so it needn't be nearer the real one than the gap without.", "r²SCAN+rVV10 can choose the wrong magnetic order, or give one to a crystal that really has none."], "caution": "The crystal's structure or ground state is in some doubt; see the notes after the results.", "values": {"refractive_index_at_long_wavelengths": 1.91, "electronic_permittivity": 3.65, "refractive_index_at_589_nm": 1.97, "refractive_index_at_589_nm_by_polarisation": {"across c": 1.99, "along c": 1.94}, "birefringence_at_long_wavelengths": 0.036, "birefringence_at_589_nm": 0.041, "abbe_number": 20, "onset_of_direct_absorption_at_1_per_μm_eV": 3.47, "onset_above_band_gap_eV": 0.71, "onset_of_direct_absorption_at_10_per_μm_eV": 3.93, "direct_absorption_at_589_nm_per_μm": 0, "efficiency_of_an_ideal_solar_cell_0.5_μm_thick_by_direct_absorption_percent": 1.5}, "structure": {"cell": {"a": 7.673, "c": 14.142}, "sites": [["Pb", "2c", "1/3", "2/3", 0.25], ["Hg", "2b", 0, 0, 0], ["Pa", "2d", "2/3", "1/3", 0.25], ["Br", "12i", 0.0207, 0.3903, 0.6326]], "relaxed_in": "r²SCAN+rVV10", "starting_structure": "a calculated one from the Alexandria database"}, "ground_state": {"method": "r²SCAN+rVV10", "program": "dft", "energy_above_hull_meV_per_atom": 92, "magnetic_order": "ferromagnetic", "kind_of_order_is_decided_in_this_method": false}, "notes_on_the_results": {"notes": ["Every transition is moved up by 1.54 eV, which makes the least direct gap 2.80 eV, as in HSE06. The band gap in HSE06 is 2.75 eV, and without phonons nothing is absorbed between the two.", "The transition across r²SCAN+rVV10's least direct gap, at M, is forbidden or nearly so: its Kane energy 2|p|²/m is under 0.01 eV. The first transition at that point whose mean Kane energy is 1 eV or more lies 2.17 eV higher.", "Direct absorption that is under 1 per μm, but can still matter in a thick piece, begins at the least direct gap of 2.80 eV.", "The polarisations' onsets lie close together: their spread, from where one reaches 1 per μm to where all do, is 0.02 eV.", "Up to 10 eV, the mean ε₂, smoothed by 0.1 eV, has 6 peaks, of which the lowest in energy and the most prominent are 0.50 at 3.6 eV, 2.9 at 5.5 eV, 5.4 at 6.6 eV and 7.0 at 7.5 eV.", "Sunlight (AM1.5G) offers 3.5 mA/cm² above the band gap of 2.75 eV, of which a film 500 nm thick on a mirror, with no reflection at its front, absorbs 0.7 by direct transitions. With only the radiative loss of a perfect absorber with that gap, a film's efficiency would be 1.5%. That is as uncertain as the absorption near the edge.", "The shift exceeds the gap that it corrects, so the strength of the absorption near the edge is uncertain. Where that absorption is strong, the index is uncertain too, even at long wavelengths. In a magnet one shift for all transitions is crude, and those within an ion's own shell, which colour many such crystals, are missing. With Pb and Pa, spin–orbit coupling could lower the edge by anything from almost nothing to about 1.2 eV, and no value from this spectrum is corrected for that. If p, d or f levels of Pb, Hg and Pa form a band edge, spin–orbit coupling mixes them, which can brighten a weak or forbidden transition, though not one that parity forbids. r²SCAN+rVV10 misplaces the f levels of Pa, so the transitions from or to them are unreliable.", "The remaining notes are on the crystal's structure and ground state.", "The crystal's relaxation moved far from the starting structure.", "The crystal's strongest bonds, judged by their lengths, formed layers before its relaxation, and now form a three-dimensional network.", "The ground state's moments on protactinium are the spins alone, without the orbital moments that spin–orbit coupling brings. The real moments on protactinium, and their order, may be quite different, or they may vanish.", "The magnetic order is undecided, since the lowest states are too close to rank with confidence. The spins lie 7.7 Å or more apart and hardly couple, so they would be paramagnetic at all but the lowest temperatures."]}, "run_times": {"this_property": ["HSE06 single point with band energies (18 atoms, 12 k-points, bands at 2 k-points, spin-polarised): 2.8 min on 16 vCPUs (AMD EPYC).", "HSE06 single point with band energies (18 atoms, 12 k-points, bands at 2 k-points, spin-polarised): 2.9 min on 32 vCPUs (Intel Xeon).", "PBEsol+U single point, 2 runs (18 atoms, 4 k-points, spin-polarised): 16 to 17 s each on 4 vCPUs (Intel Xeon).", "PBEsol+U search for the lowest filling of the orbitals (18 atoms, 4 k-points, spin-polarised, light settings): 13 s on 4 vCPUs (Intel Xeon).", "r²SCAN+rVV10 single point with independent-particle optics, 2 runs (18 atoms, 75 k-points, spin-polarised): 61 s (1 k-point for the optics, 56 empty bands) and 18 min (144 empty bands, k·p interpolation between the k-points) on 16 vCPUs (Intel Xeon).", "Together these used 7.3 vCPU-hours."]}}